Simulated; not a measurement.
{"formula": "Y3Zn2In", "space_group": "P4/mmm", "property": "magnetic moments under pressure", "method": {"name": "r²SCAN, from cells of slightly less and more volume with the shape and atoms relaxed, at 0 K", "program": "dft", "known_error": "In our tests of r²SCAN on three strongly magnetic metals, the net moment's fall with pressure was within 12% of the measured one in two of them, but three times too small in YFe₂, and in 29 crystals whose d ln m/d ln V was 1 or more, another meta-GGA found no magnetic order in half, and typically differed by a factor of two in the rest."}, "caution": "The crystal's structure or ground state is in some doubt; see the notes after the results.", "structure": {"cell": {"a": 3.568, "c": 11.255}, "sites": [["Y", "1a", 0, 0, 0], ["Y", "2g", 0, 0, 0.3151], ["Zn", "2h", 0.5, 0.5, 0.153], ["In", "1d", 0.5, 0.5, 0.5]], "relaxed_in": "r²SCAN", "starting_structure": "a calculated one from the Alexandria database"}, "values": {"log_moment_slope_with_log_volume": -2.91, "hydrostatic_bulk_modulus_GPa": 64.0}, "ground_state": {"method": "r²SCAN", "program": "dft", "energy_above_hull_meV_per_atom": 17, "magnetic_order": "ferromagnetic", "kind_of_order_is_decided_in_this_method": false}, "notes_on_the_results": {"notes": ["With 2% less and more volume (steps of 0.02 in ln V), and the shape and atoms relaxed, in the same magnetic order, the pressure changes by +1.33 and −1.23 GPa, which is a bulk modulus of 64.0 GPa. Each 1% of volume changes a by 0.35% and c by 0.29%.", "The integral of the spin density's size, which is 0.06 μB per atom, changes by +5.65% when squeezed and by −5.99% when stretched, so d ln m/d ln V is −2.91. The net moment changes by +0.026 and −0.026 μB per formula unit.", "The remaining notes are on the crystal's structure and ground state.", "The magnetic order is undecided, since the lowest states are too close to rank with confidence. DFT often gives a metal weak moments that the real one lacks, so this one's may not be real."]}, "run_times": {"this_property": ["r²SCAN relaxation in a fixed cell, 7 runs (6 atoms, 588 k-points, spin-polarised): from 12 s (1 step) to 23 s (3 steps) on 16 vCPUs (AMD EPYC), summing to 1.9 min."]}}